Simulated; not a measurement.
{"film": "amorphous Ga–Zn oxide (Ga:Zn = 1:1)", "defect": "an oxygen vacancy", "method": "Plane-wave PAW DFT in VASP 6.6.1, with the potentials In_d, Ga_d_GW, Zn, O and H, at 450 eV, in a periodic amorphous cell of about 72 metal atoms, made self-consistent at the one k-point (¼, ¼, ¼). Each run begins with a rough one in PBEsol, which in a charged cell gives a BRMIX warning, as it starts from neutral atoms. Every run is a single point at a structure that r²SCAN relaxed in our DFT code, in a cell that a learned potential had quenched. A defect's structure is a minimum from a search about one site. It needn't be the lowest there, nor its charge the stable one. The cell has one defect for about 100 O, and a uniform background cancels any charge. Its O are matched to the perfect film's by the least movement, which also names any vacant site, and a distance from the defect is from the nearest of that site and its H. r²SCAN and LAK are meta-GGAs, and HSE06 is a screened hybrid. A hyperfine coupling, as ESR or ENDOR sees it, is between the cell's one unpaired electron and a nucleus, with the atoms at rest, scalar relativity and no spin–orbit coupling. It has an isotropic (Fermi contact) part and a dipolar one, and its principal values include both. The core's polarisation is included for O, and left out for the metals. The nuclear g-factors are 5.586 for ¹H, −0.758 for ¹⁷O, 1.231 for ¹¹⁵In, 1.344 for ⁶⁹Ga and 0.350 for ⁶⁷Zn, from PySCF's table. An atom's spin is that within its own sphere, so the atoms' spins add up to less than one, and H's small sphere holds only about 37% of a neutral H atom's. The spread is the share of the atoms over which the spin lies, by the participation ratio of their spins' sizes. The pattern's standard deviation is that in field of all the ESR lines together, resolved splittings included, from the couplings of all the cell's In, Ga and H, taken as those isotopes, over all directions, at a g of 2 and in a much greater field. It isn't one line's width, and where one nucleus gives most of it, ESR may see separate lines. In, Ga and Zn count as bonded to O within 2.65, 2.35 and 2.5 Å, and to H within 2.45, 2.2 and 2.25, and H to O within 1.3.", "film's_making": "The film is modelled by 8 cubic, periodic and stoichiometric cells of 162 atoms, with no surface and no hydrogen of their own. A learned potential cooled each from a melt, at 10 K/ps from 1,900 to 700 K, at no pressure. r²SCAN relaxed the cells to zero pressure, though a cube keeps a shear stress of about 1 GPa, and aged them: it put a vacancy (neutral, and +2) or a proton at each O, or a hydride beside each metal atom, relaxed, undid that and relaxed again, and kept any form that was over 0.04 eV lower with no O–O or metal–metal bond. A wider search can still find lower ones. A sputtered or ALD film isn't made so, and its structure may differ.", "known_errors": "Such a form is almost never the stable one, and many sites have none. Of about 2,100, 99% lay over the mean of the two neighbouring charges in HSE06, and a neutral H atom by 1.7 to 3.2 eV. In eight small radicals in r²SCAN, each element's largest principal values were on average within 3% of those of PySCF with all electrons. In another, whose spin lies in a p orbital of O, r²SCAN's isotropic part there was 50% too large, and HSE06's 4%. At a Zn with spin in its d shell, the core's term that is left out can exceed the isotropic coupling. In six defects' cells in r²SCAN, four k-points moved the largest isotropic coupling by at most 3%, though in three the gap closed, so a larger cell, which wasn't tried, might not hold the electron so. LAK's and HSE06's values are at r²SCAN's structure, and would differ at their own. No second code has repeated a film.", "lab_check": "Against the largest principal values at ten nuclei, of interstitial Zn in ZnSe, H in CaF₂, muonium in MgO and the radicals ZnH, GaO and InO, HSE06's median miss was 5%, with eight within 30%, which passes our bars of 15% and three quarters. r²SCAN's was 5%, and LAK's 6%. But the only Ga and In among them, in GaO and InO, were 46 and 68% too small in HSE06, 30 and 44% in r²SCAN, and 10 and 12% in LAK. We found no measured coupling of a vacancy, or in a film.", "series": "Hyperfine couplings: oxygen vacancies in amorphous Ga–Zn oxide (Ga:Zn = 1:1)", "cell": {"name": "cell 5, site 85, from a later search", "atoms_with_no_defect": "Ga36 Zn36 O90", "side_Å": 12.7, "film's_density_g/cm³": 5.17}, "charge": "+1", "metals_about_the_vacant_site_in_the_perfect_film": "Ga2Zn", "atoms_within_4_Å_of_the_defect_or_described_below,_by_their_numbers_in_this_cell,_xyz_in_Å": "the vacant site: 0.00 0.00 0.00; Ga 28: 1.36 0.79 -0.08; O 103: 1.50 0.57 1.81; Zn 58: -0.33 -0.67 2.47; O 127: -2.57 0.27 0.40; Ga 9: 0.27 -1.67 -2.07; O 72: -1.37 -0.82 -2.33; O 143: 1.27 -2.42 -0.73; O 130: 1.12 2.62 -0.33; O 74: 0.83 -2.09 2.05; Ga 7: -2.61 -1.58 0.42; O 86: 1.04 -0.21 -2.90; O 117: -1.37 -2.81 -0.08; Zn 64: -0.65 0.95 -2.97; O 145: -1.64 2.12 -1.74; O 138: 3.13 0.64 -1.14; Ga 5: 0.27 -3.35 0.66; Ga 34: -3.08 1.35 -0.97; Zn 62: 2.58 -1.13 2.14; O 73: -2.28 -1.44 2.31; O 124: -1.14 1.07 3.23; Zn 54: -0.48 3.42 -0.98; Zn 45: -2.76 0.51 2.33; Ga 14: 2.12 1.70 3.19; Zn 39: 1.68 3.90 1.02; Ga 4: 4.68 -0.22 -0.42", "electrons": "one more than O²⁻, OH⁻, H⁻ and H₂ need", "spin's_spread": {"r²SCAN": 0.024, "LAK": 0.024, "HSE06": 0.021}, "atom_with_the_most_spin_in_its_sphere": {"r²SCAN": "Ga 28", "LAK": "Ga 28", "HSE06": "Ga 28"}, "nuclei,_which_are_any_H_and_the_atoms_with_the_most_spin_or_contact_density": [{"nucleus": "⁶⁹Ga of atom 28", "neighbours": "O at 1.86, 1.91 and 2.07 Å; nearest metal Zn at 3.17 Å", "from_the_defect_Å": 1.57, "in_the_perfect_film": "O at 1.81, 1.82, 1.88 and 1.95 Å; nearest metal Zn at 2.93 Å", "moved_from_there_Å": 0.26, "spin_in_s,_p_and_d": {"r²SCAN": "0.210 0.118 0.000", "LAK": "0.217 0.116 -0.002", "HSE06": "0.221 0.118 0.003"}, "isotropic_coupling_MHz": {"r²SCAN": 4176, "LAK": 4385, "HSE06": 4338}, "principal_values_MHz": {"r²SCAN": [4105, 4105, 4319], "LAK": [4308, 4309, 4539], "HSE06": [4263, 4265, 4485]}}, {"nucleus": "¹⁷O of atom 130", "neighbours_(and_how_many_O_each_metal_has)": "Ga at 1.86 Å (3 O), Zn at 1.90 Å (4 O), Zn at 1.94 Å (5 O)", "from_the_defect_Å": 2.87, "in_the_perfect_film": "Ga at 1.82 Å (4 O), Zn at 1.91 Å (4 O), Zn at 1.93 Å (5 O)", "moved_from_there_Å": 0.12, "spin_in_s,_p_and_d": {"r²SCAN": "0.007 0.056 0.000", "LAK": "0.007 0.061 0.000", "HSE06": "0.008 0.054 0.000"}, "isotropic_coupling_MHz": {"r²SCAN": -64.8, "LAK": -65.3, "HSE06": -66.4}, "principal_values_MHz": {"r²SCAN": [-53.0, -53.2, -88.0], "LAK": [-53.6, -54.0, -88.2], "HSE06": [-54.6, -55.1, -89.4]}}, {"nucleus": "¹⁷O of atom 103", "neighbours_(and_how_many_O_each_metal_has)": "Ga at 1.90 Å (4 O), Ga at 1.91 Å (3 O), Zn at 2.04 Å (4 O), Zn at 2.30 Å (5 O)", "from_the_defect_Å": 2.41, "in_the_perfect_film": "Ga at 1.86 Å (4 O), Ga at 1.88 Å (4 O), Zn at 2.02 Å (4 O), Zn at 2.28 Å (5 O)", "moved_from_there_Å": 0.29, "spin_in_s,_p_and_d": {"r²SCAN": "0.011 0.050 0.000", "LAK": "0.010 0.055 0.000", "HSE06": "0.011 0.049 0.000"}, "isotropic_coupling_MHz": {"r²SCAN": -98, "LAK": -98, "HSE06": -102}, "principal_values_MHz": {"r²SCAN": [-88, -88, -119], "LAK": [-88, -88, -118], "HSE06": [-91, -92, -123]}}, {"nucleus": "⁶⁹Ga of atom 14", "neighbours": "O at 1.81, 1.83, 1.87 and 1.90 Å; nearest metal Zn at 3.05 Å", "from_the_defect_Å": 4.19, "in_the_perfect_film": "O at 1.81, 1.83, 1.86 and 1.87 Å; nearest metal Ga at 3.08 Å", "moved_from_there_Å": 0.16, "spin_in_s,_p_and_d": {"r²SCAN": "0.005 0.006 0.002", "LAK": "0.005 0.006 0.002", "HSE06": "0.005 0.006 0.002"}, "isotropic_coupling_MHz": {"r²SCAN": 101, "LAK": 91, "HSE06": 91}, "principal_values_MHz": {"r²SCAN": [96, 97, 110], "LAK": [86, 87, 101], "HSE06": [86, 86, 100]}}, {"nucleus": "⁶⁷Zn of atom 39", "neighbours": "O at 1.94, 1.95, 2.05, 2.28 and 2.28 Å; nearest metal Zn at 2.76 Å", "from_the_defect_Å": 4.37, "in_the_perfect_film": "O at 1.93, 1.95, 2.03, 2.26 and 2.29 Å; nearest metal Zn at 2.78 Å", "moved_from_there_Å": 0.1, "spin_in_s,_p_and_d": {"r²SCAN": "0.003 0.002 0.001", "LAK": "0.003 0.002 0.001", "HSE06": "0.003 0.002 0.001"}, "isotropic_coupling_MHz": {"r²SCAN": 14.2, "LAK": 13.0, "HSE06": 12.7}, "principal_values_MHz": {"r²SCAN": [13.4, 13.8, 15.5], "LAK": [12.1, 12.5, 14.3], "HSE06": [11.9, 12.2, 13.9]}}, {"nucleus": "⁶⁹Ga of atom 4", "neighbours": "O at 1.84, 1.84, 1.85 and 1.91 Å; nearest metal Ga at 3.12 Å", "from_the_defect_Å": 4.7, "in_the_perfect_film": "O at 1.83, 1.83, 1.84 and 1.92 Å; nearest metal Ga at 3.10 Å", "moved_from_there_Å": 0.06, "spin_in_s,_p_and_d": {"r²SCAN": "0.002 0.001 0.001", "LAK": "0.001 0.001 0.001", "HSE06": "0.001 0.001 0.001"}, "isotropic_coupling_MHz": {"r²SCAN": 29.7, "LAK": 24.5, "HSE06": 26.9}, "principal_values_MHz": {"r²SCAN": [28.1, 28.8, 32.2], "LAK": [22.8, 23.5, 27.1], "HSE06": [25.3, 26.0, 29.5]}}], "ESR_pattern's_standard_deviation_mT": {"whole": {"r²SCAN": 166.9, "LAK": 175.2, "HSE06": 173.3}, "without_the_nucleus_that_adds_most": {"r²SCAN": 4.4, "LAK": 4.0, "HSE06": 3.9}}, "run_times": ["r²SCAN single point with spin, and hyperfine couplings, in VASP (161 atoms): 1,742 s on 16 vCPUs (AMD EPYC).", "LAK single point with spin, and hyperfine couplings, in VASP (161 atoms): 1,914 s on 16 vCPUs (AMD EPYC).", "HSE06 single point with spin, and hyperfine couplings, in VASP (161 atoms): 3,282 s on 32 vCPUs (AMD EPYC)."]}